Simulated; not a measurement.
{"formula": "PuO(AsO4)", "space_group": "C2/c", "property": "relaxed structure and formation energy", "method": {"name": "r²SCAN", "program": "dft", "known_error": "On compounds of Pa to Cm in our tests, with or without rVV10, it missed over 50 measured formation enthalpies by 0.07 to 0.08 eV per atom and 147 volumes by 2.2% on average."}, "notes": ["The values with spin–orbit coupling rest on a further run, with no atom moved and the spins started along c. All the others leave it out. With Pa to Cm we haven't tested the coupling's effect on the formation energy against measurement, and it can differ much between functionals and between programs.", "The hull is built from a list of measured and predicted phases of these elements, in the same method. Most of those were relaxed by a learned potential and then loosely by DFT, which in a few left the potential's cell as it was.", "In our tests the cohesive energies of Th to Cm missed by up to 1 eV per atom.", "The density takes Pu's mass number as 244.", "A label such as O1 counts that element's sites, in the structure's order.", "Our list of phases has no other structure of this formula, so none was compared.", "A partly filled 5f shell has several states in r²SCAN, and a calculation can end in one that is up to 0.1 eV per atom above the lowest, with another gap and another ranking of the magnetic orders.", "The moments on plutonium are the spins alone, without the orbital moment, which opposes the spin and is usually as large or larger. The real moments on plutonium, and their order, may be quite different, or they may vanish.", "Plutonium has no stable isotope, so this crystal is radioactive.", "r²SCAN can choose the wrong magnetic order, or give one to a crystal that really has none."], "structure": {"cell": {"a": 8.17, "b": 7.784, "c": 7.961, "beta": 120.14}, "sites": [["Pu", "4a", 0, 0, 0], ["As", "4e", 0, 0.3907, 0.25], ["O", "4e", 0, 0.941, 0.25], ["O", "8f", -0.0151, 0.2674, 0.0672], ["O", "8f", 0.192, 0.5171, 0.3375]], "relaxed_in": "r²SCAN", "before_relaxation": {"source": "a calculated one from the Alexandria database", "space_group": "C2/c", "cell": {"a": 8.16, "b": 8.27, "c": 8.018, "beta": 119.07}, "sites": [["Pu", "4a", 0, 0, 0], ["As", "4e", 0, 0.3723, 0.25], ["O", "4e", 0, 0.9473, 0.25], ["O", "8f", 0.003, 0.2537, 0.0739], ["O", "8f", 0.1933, 0.495, 0.3502]]}}, "values": {"formation_energy_eV_per_atom": -2.135, "energy_above_hull_meV_per_atom": 35, "cohesive_energy_eV_per_atom": 5.04, "band_gap_eV": 1.24, "gap_is_direct": false, "least_direct_gap_eV": 1.29, "density_g_per_cm3": 6.05, "volume_Å3_per_atom": 15.64, "magnetic_order": "antiferromagnetic", "kind_of_order_is_decided_in_this_method": true, "net_moment_μB_per_formula_unit": 0.0, "formation_energy_with_spin_orbit_eV_per_atom": -2.185, "band_gap_with_spin_orbit_eV": 1.16, "dimensions_of_bonding": 3, "is_polar": false, "nearest_neighbours_Å": {"As–O": 1.68, "Pu–O": 2.04}, "neighbours": {"Pu": "6 O (2 at 2.04, 2 at 2.17 and 2 at 2.18 Å) [PuO₆ octahedron, angles 87 to 93°]", "As": "4 O (2 at 1.68 and 2 at 1.70 Å) [AsO₄ tetrahedron]", "O1": "2 Pu at 2.04 Å (154° apart)", "O2": "1 As at 1.70 Å and 1 Pu at 2.17 Å", "O3": "1 As at 1.68 Å and 1 Pu at 2.18 Å"}, "shortest_distances_of_other_pairs_Å": {"Pu–Pu": 3.98}, "lowest_mixture_of_other_formulas": [{"formula": "PuAs2O7", "space_group": "P2_1/c", "share_of_atoms": 0.714, "formation_energy_eV_per_atom": -1.961, "structure_is_by_analogy": true}, {"formula": "PuO2", "space_group": "Fm-3m", "share_of_atoms": 0.214, "formation_energy_eV_per_atom": -3.581, "structure_is_from": "the Materials Project"}, {"formula": "O2", "space_group": "C2/m", "share_of_atoms": 0.071, "formation_energy_eV_per_atom": -0.028, "structure_is_from": "the Materials Project"}], "energy_above_that_mixture_meV_per_atom": 35}, "notes_on_the_results": {"notes": ["DFT reaches this structure both by itself and after a learned potential has taken the relaxation's first steps. No distortion of lower symmetry was looked for, except any that an order of spins or orbitals brings, so the crystal may be unstable against one.", "Through its 6 O, Pu shares corners with 2 Pu (Pu–O–Pu 154°) and 4 As. Through its 4 O, As shares corners with 4 Pu.", "The formation energy is relative to distorted δ-Pu (not its usual form, antiferromagnetic in r²SCAN, unlike the real metal), black As (not its usual form) and O₂ molecules.", "The band gap is indirect, from the zone-boundary point k = (0, 0, 0.5) to the zone-boundary point k = (0, 1, 0). The least direct gap lies at the zone-boundary point k = (0.5, 0.5, −0.5). r²SCAN puts the filled 5f levels of plutonium too high and the empty ones too low, so the real gap may be much wider than r²SCAN's, as it was by 1.5 to 2 eV in our tests of three dioxides. Here k is in the reciprocal axes of the conventional cell."]}, "run_times": {"relaxation_and_ground_state": ["The learned potential PET-OMat, first guess at the structure, which DFT may not use (14 atoms): 8 s on 4 vCPUs (AMD EPYC).", "r²SCAN single point, 15 runs (14 atoms): from 29 s (63 k-points, light settings) to 6.0 min (72 k-points, spin-polarised, light settings) on 4 vCPUs, summing to 30 min.", "r²SCAN single point, 57 runs (spin-polarised): from 22 s (14 atoms, 63 k-points, light settings) to 10 min (28 atoms, 36 k-points, light settings) on 16 vCPUs, summing to 1.8 h.", "r²SCAN relaxation, with its SCF unconverged (14 atoms, 100 k-points, spin-polarised): 2.1 min on 16 vCPUs (Intel Xeon).", "r²SCAN relaxation, 5 runs (spin-polarised): from 89 s (28 atoms, 3×3×3 k-mesh, 2 steps) to 5.7 min (28 atoms, 3×3×3 k-mesh, 15 steps) on 16 vCPUs (Intel Xeon), summing to 15 min.", "r²SCAN single point with band energies, 3 runs (14 atoms, spin-polarised): from 49 s (32 k-points, bands at 18 k-points) to 3.6 min (180 k-points, bands at 187 k-points) on 16 vCPUs (Intel Xeon), summing to 7.0 min.", "r²SCAN+SOC single point with band energies (14 atoms, 32 k-points, bands at 18 k-points): 2.3 min on 16 vCPUs (Intel Xeon).", "Together these used 37 vCPU-hours."]}}